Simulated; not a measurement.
{"formula": "BiNiSe", "space_group": "P2_13", "property": "Bader charges", "method": {"name": "r²SCAN, with Bader's analysis of the density", "program": "our DFT code", "known_error": "In our tests on over 100 crystals, our DFT code's and VASP's mean charges of an element differed by 0.01 e in the median, and by about 0.3 e at most, in perchlorates, where our DFT code's match a calculation with all the electrons."}, "notes": ["A Bader charge is not an oxidation state: in a salt it's usually smaller, and in an alloy it also counts how the atoms share the space.", "Our own script averages the atoms' charges, and gives any maximum of the density on a bond between two like atoms of a non-metal or metalloid to those atoms.", "Electrons between the atoms, as in an electride, count as an atom's unless the density has a maximum there.", "The values leave out spin–orbit coupling."], "values": {"mean_charges_e": {"Bi": 0.56, "Ni": 0.09, "Se": -0.66}, "mean_basin_volumes_Å3": {"Bi": 24.1, "Ni": 13.1, "Se": 23.0}}, "structure": {"cell": {"a": 6.219}, "sites": [["Bi", "4a", 0.1149, 0.1149, 0.1149], ["Ni", "4a", 0.7676, 0.7676, 0.7676], ["Se", "4a", 0.3746, 0.3746, 0.3746]], "relaxed_in": "r²SCAN", "starting_structure": "a calculated one from the Materials Project"}, "ground_state": {"method": "r²SCAN", "program": "our DFT code", "energy_above_hull_meV_per_atom": 15, "magnetic_order": "none"}, "run_times": {"this_property": ["Our DFT code, r²SCAN single point with Bader charges (12 atoms, 432 k-points): 48 s on 4 vCPUs (AMD EPYC)."]}}